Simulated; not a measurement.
{"formula": "Zr2FeSi2", "space_group": "Immm", "property": "plasma frequency and Fermi velocity", "method": {"name": "r²SCAN", "program": "The DFT code and BoltzTraP2 26.3.1", "known_error": "In our tests on 28 metals, its plasma frequencies missed the measured ones by 13% in the median and were mostly too high, most of all in the magnets Fe and FeSn, at 1.7 and 2.6 times the measured."}, "notes": ["BoltzTraP2 interpolated the bands from 944 irreducible k-points. The sums over the Fermi surface are at 300 K, without spin–orbit coupling. The plasma frequency is Drude's, unscreened. All electrons are taken to have one mean free path λ, which isn't calculated. Correlations that make electrons heavier are left out.", "These are the figures of the magnetic order that is given, and can change much with that order.", "The remaining notes are on the crystal's structure and ground state.", "r²SCAN puts the magnetic metals Cr, Fe and Co too low in energy beside many of their compounds, so one that has been made can seem unstable, most of all where that element is among its competing phases.", "r²SCAN can give a metal moments that are too large, or that the real one lacks, and can choose the wrong order."], "caution": "The crystal's structure or ground state is in some doubt; see the notes after the results.", "values": {"plasma_frequency_eV": 2.62, "rms_fermi_velocity_1e5_m_per_s": 2.88, "resistivity_times_mean_free_path_1e-16_ohm_m2": 21.6, "lowest_plasma_frequency_eV": 2.54, "highest_plasma_frequency_eV": 2.69, "resistivity_times_mean_free_path_along_best_axis_1e-16_ohm_m2": 20.7, "resistivity_times_mean_free_path_along_worst_axis_1e-16_ohm_m2": 22.2}, "structure": {"cell": {"a": 3.787, "b": 5.274, "c": 8.156}, "sites": [["Zr", "4i", 0, 0, 0.294], ["Fe", "2b", 0, 0.5, 0.5], ["Si", "4g", 0, 0.2676, 0]], "relaxed_in": "r²SCAN", "starting_structure": "a calculated one from the Alexandria database"}, "ground_state": {"method": "r²SCAN", "program": "dft", "energy_above_hull_meV_per_atom": 29, "magnetic_order": "antiferromagnetic"}, "notes_on_the_results": {"notes": ["The plasma frequency is 2.69 eV along c, 2.62 along a and 2.54 along b, with a root mean square of 2.62. On their own k-mesh, these sums have 0.52 states per eV and atom at the Fermi level.", "The resistivity times λ is 20.7 × 10⁻¹⁶ Ω m² along a, 22.1 along c and 22.2 along b, with a harmonic mean of 21.6.", "The remaining notes are on the crystal's structure and ground state.", "Another structure of this formula, one built by analogy with a form of Zr₂CoSi₂, in space group C2/m, lies 16 meV per atom below the crystal."]}, "run_times": {"this_property": ["r²SCAN single point with band energies, 6 runs (10 atoms, 588 k-points, spin-polarised): from 22 s (bands at 397 k-points) to 48 s (bands at 472 k-points) on 16 vCPUs, summing to 3.4 min.", "BoltzTraP2, band interpolation and Boltzmann transport, 3 runs (10 atoms, 12 bands): from 4 s (130 irreducible k-points) to 7 s (944 irreducible k-points) on 4 vCPUs (AMD EPYC), summing to 17 s.", "Together these used 56 vCPU-minutes."]}}